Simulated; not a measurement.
{"formula": "EuAl2Si2", "space_group": "P-3m1", "property": "Bader charges", "method": {"name": "r²SCAN, with Bader's analysis of the density", "program": "our DFT code", "known_error": "In our tests on over 100 crystals, our DFT code's and VASP's mean charges of an element differed by 0.01 e in the median, and by about 0.3 e at most, in perchlorates, where our DFT code's match a calculation with all the electrons."}, "notes": ["A Bader charge is not an oxidation state: in a salt it's usually smaller, and in an alloy it also counts how the atoms share the space.", "Our own script averages the atoms' charges, and gives any maximum of the density on a bond between two like atoms of a non-metal or metalloid to those atoms.", "Electrons between the atoms, as in an electride, count as an atom's unless the density has a maximum there.", "The remaining notes are on the crystal's structure and ground state.", "r²SCAN puts Eu's filled 4f levels too high, which narrows the gap of a compound of divalent Eu or closes it, and its volume can be 5% too small.", "r²SCAN can choose the wrong magnetic order in a metal."], "caution": "The crystal's structure or ground state is in some doubt; see the notes after the results.", "structure": {"cell": {"a": 4.178, "c": 7.094}, "sites": [["Eu", "1a", 0, 0, 0], ["Al", "2d", "1/3", "2/3", 0.3693], ["Si", "2d", "1/3", "2/3", 0.7317]], "relaxed_in": "r²SCAN", "starting_structure": "a measured one from the Crystallography Open Database"}, "values": {"mean_charges_e": {"Eu": 1.32, "Al": 1.81, "Si": -2.47}, "mean_basin_volumes_Å3": {"Eu": 20.2, "Al": 8.7, "Si": 34.8}}, "ground_state": {"method": "r²SCAN", "program": "our DFT code", "energy_above_hull_meV_per_atom": 0, "magnetic_order": "ferromagnetic", "kind_of_order_is_decided_in_this_method": false}, "notes_on_the_results": {"notes": ["The remaining notes are on the crystal's structure and ground state.", "Learned potentials relaxed some other structures of this formula and put them higher, and DFT didn't calculate them, so one may still be lower.", "The magnetic order is undecided, since the lowest states are too close to rank with confidence."]}, "run_times": {"this_property": ["Our DFT code, r²SCAN single point with Bader charges (5 atoms, 1,176 k-points, spin-polarised): 25 s on 4 vCPUs (AMD EPYC)."]}}